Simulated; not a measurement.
{"formula": "Tb2GeB2O8", "space_group": "Pbcn", "property": "electric field gradients and quadrupole couplings", "method": {"name": "r²SCAN", "program": "our DFT code", "known_error": "In our tests on 74 crystals, 83 quadrupole couplings of various elements lay typically 10% from the measured ones, and within 25% four times in five, though small ones can be far off."}, "notes": ["The gradients are for atoms at rest. Vzz is the tensor's principal value of largest size. A coupling is the size of eQVzz/h, for the isotope's tabulated quadrupole moment Q (Stone, IAEA, INDC(NDS)-0833, 2021). A site's number counts its element's sites in the structure's order.", "Any hyperfine field from the 4f moments of Tb is left out.", "The remaining notes are on the crystal's structure and ground state.", "Tb is calculated as trivalent, with its 4f electrons held in the core, so their moment and levels are left out. Its PAW file is pslibrary's, regenerated with an added f projector that was set by agreement with VASP.", "Tb's filled 4f level can really lie above the anions' bands, and narrow the gap greatly.", "The gap in r²SCAN is usually too narrow, unless a real 4f level lies inside it."], "caution": "Some of these results are doubtful; see the notes after them.", "structure": {"cell": {"a": 13.43, "b": 4.39, "c": 9.239}, "sites": [["Tb", "8d", 0.1401, 0.0413, 0.0256], ["Ge", "4c", 0, 0.5734, 0.25], ["B", "8d", 0.2002, 0.4698, 0.2971], ["O", "8d", 0.0043, 0.2034, 0.9033], ["O", "8d", 0.107, 0.3386, 0.2324], ["O", "8d", 0.1921, 0.4622, 0.4522], ["O", "8d", 0.2143, 0.2141, 0.7418]], "relaxed_in": "r²SCAN", "starting_structure": "a measured one from the Crystallography Open Database"}, "values": {"sites": {"Tb": {"Vzz_1e21_V_per_m2": null}, "Ge": {"Vzz_1e21_V_per_m2": -6.09, "asymmetry": 0.46, "isotope": "73Ge", "quadrupole_coupling_size_MHz": 28.8, "highest_NQR_line_MHz": 4.72}, "B": {"Vzz_1e21_V_per_m2": -0.59, "asymmetry": 0.3, "Vzz_axis": "towards a neighbouring O", "isotope": "11B", "quadrupole_coupling_size_MHz": 0.58, "highest_NQR_line_MHz": 0.294}, "O1": {"Vzz_1e21_V_per_m2": 8.67, "asymmetry": 0.3, "isotope": "17O", "quadrupole_coupling_size_MHz": 5.37, "highest_NQR_line_MHz": 1.58}, "O2": {"Vzz_1e21_V_per_m2": 9.2, "asymmetry": 0.96, "isotope": "17O", "quadrupole_coupling_size_MHz": 5.7, "highest_NQR_line_MHz": 1.52}, "O3": {"Vzz_1e21_V_per_m2": 6.01, "asymmetry": 0.22, "isotope": "17O", "quadrupole_coupling_size_MHz": 3.72, "highest_NQR_line_MHz": 1.11}, "O4": {"Vzz_1e21_V_per_m2": 7.52, "asymmetry": 0.73, "isotope": "17O", "quadrupole_coupling_size_MHz": 4.66, "highest_NQR_line_MHz": 1.29}}}, "ground_state": {"method": "r²SCAN", "program": "our DFT code", "energy_above_hull_meV_per_atom": 0, "magnetic_order_without_4f_moments": "none"}, "notes_on_the_results": {"notes": ["In 10²¹ V/m², Vzz comes out as +21.4 (asymmetry 0.49) at Tb. That isn't given as a value, since the 4f electrons are frozen as a round shell, which leaves out their own gradient.", "By Löwdin's projections, B's p orbital along the axis of Vzz holds 0.62 electrons, and the two across it 0.60 each on average. These counts move charge from anions to cations, so they compare only between sites with like neighbours, and to about 0.03 electron. In our tests an imbalance of under 0.2 electron followed the gradient poorly.", "Where the asymmetry is near 1, Vzz's sign and axis say little."]}, "run_times": {"this_property": ["Our DFT code, r²SCAN single point with electric field gradients (52 atoms, 72 k-points): 22 s on 16 vCPUs (AMD EPYC).", "Our DFT code, r²SCAN single point (52 atoms, 72 k-points): 34 s on 16 vCPUs (AMD EPYC).", "Together these used 15 vCPU-minutes."]}}